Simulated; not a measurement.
{"material": "amorphous Fe₆₄B₂₃Y₁₃", "nominal_atomic_percent": {"B": 23.0, "Fe": 64.0, "Y": 13.0}, "how_its_cells_were_made": "The learned potential PET-OMat-S 1.0 cooled 4 melts of about 100 atoms (starting temperature 2800 to 3500 K) at 77 to 96 K/ps, with its pressure corrected to DFT's, to 45% of their starting temperature, and then to 300 K in a few ps. VASP, in r²SCAN at one k-point, with collinear spin from a ferromagnetic start, then relaxed each glass's atoms and volume at 0 K. So fast a quench leaves more disorder than a real glass has, and the composition may really crystallise or unmix.", "cell": "Number 4 of 4. One cell's values scatter about the glass's.", "atoms_in_the_cell": {"B": 23, "Fe": 64, "Y": 13}, "structure": {"method": "A learned potential's quench, relaxed in r²SCAN by VASP.", "cubic_cell_side_angstrom": 10.854, "positions_angstrom": {"B": [[6.16, 9.29, 2.75], [0.21, 1.69, 9.2], [3.85, 10.56, 6.82], [5.34, 6.43, 4.74], [9.31, 10.15, 2.59], [4.31, 0.39, 5.26], [8.88, 8.54, 1.68], [1.14, 9.85, 1.44], [7.84, 6.55, 7.47], [4.27, 10.84, 1.21], [3.62, 3.62, 5.46], [9.42, 2.07, 8.91], [5.62, 5.87, 1.67], [7.66, 5.15, 6.32], [4.6, 5.32, 7.89], [6.45, 0.44, 8.63], [3.23, 3.26, 3.7], [3.53, 2.2, 8.65], [9.59, 7.62, 4.54], [5.83, 10.75, 1.79], [1.73, 2.12, 0.79], [1.76, 4.6, 9.47], [10.68, 4.42, 5.82]], "Fe": [[10.63, 8.44, 2.7], [3.05, 1.64, 6.56], [10.02, 9.77, 0.49], [4.51, 4.94, 3.27], [5.0, 2.33, 4.74], [1.98, 0.49, 8.42], [4.95, 3.01, 7.27], [10.14, 10.76, 9.24], [7.48, 6.63, 4.79], [8.02, 8.65, 3.49], [5.54, 4.66, 5.65], [1.08, 8.29, 0.15], [1.84, 2.65, 9.73], [4.43, 0.44, 8.56], [8.08, 3.44, 10.0], [4.39, 10.56, 3.3], [9.2, 3.76, 7.27], [8.91, 4.62, 4.8], [9.71, 9.83, 4.71], [7.65, 10.11, 1.2], [1.31, 2.62, 2.76], [2.44, 0.54, 1.89], [9.68, 6.29, 6.31], [8.46, 8.29, 6.24], [0.75, 10.62, 3.43], [7.45, 2.22, 8.05], [6.73, 4.43, 7.97], [5.29, 3.95, 0.75], [0.5, 2.51, 7.23], [8.01, 0.7, 9.95], [4.77, 1.94, 2.37], [2.67, 1.28, 4.24], [0.54, 6.14, 9.96], [9.18, 5.8, 8.91], [5.83, 0.9, 6.64], [5.48, 7.3, 3.01], [10.53, 3.82, 9.42], [1.16, 0.31, 10.66], [7.25, 2.97, 5.73], [2.67, 9.85, 5.37], [2.72, 6.13, 8.57], [5.67, 10.67, 10.46], [2.75, 3.94, 7.46], [3.68, 1.54, 10.76], [3.96, 4.08, 9.56], [5.94, 6.57, 6.89], [5.2, 8.73, 0.89], [0.27, 6.1, 4.3], [0.54, 6.37, 1.64], [7.19, 7.37, 1.51], [0.98, 4.18, 0.69], [10.41, 4.34, 2.81], [2.03, 4.96, 2.99], [3.04, 9.74, 10.85], [0.68, 8.42, 5.09], [3.18, 3.4, 1.46], [9.54, 7.37, 0.18], [9.11, 6.47, 2.75], [0.65, 5.23, 7.54], [1.58, 3.63, 5.17], [5.72, 2.35, 9.62], [0.79, 0.14, 6.04], [9.45, 4.99, 0.55], [6.72, 1.71, 0.89]], "Y": [[0.45, 8.35, 8.02], [7.21, 0.65, 3.78], [7.27, 4.09, 2.7], [3.25, 6.26, 0.51], [7.75, 8.79, 9.19], [6.44, 5.99, 10.05], [4.16, 8.53, 8.52], [10.1, 2.1, 4.58], [8.8, 0.29, 6.93], [5.67, 8.99, 5.45], [2.68, 8.24, 2.93], [2.95, 6.38, 5.75], [9.85, 1.82, 1.0]]}}, "density": {"method": "The volume that VASP's r²SCAN gave after the learned potential's quench.", "known_error": "Against 31 measured amorphous metals it was 3% high on average, and its root-mean-square error in a change was 9%.", "g_per_cm3": 6.47}}